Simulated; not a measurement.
{"formula": "Bi2PdAuO6", "space_group": "P2_1/c", "property": "relaxed structure and formation energy", "method": {"name": "r²SCAN", "program": "dft", "known_error": "On oxides and halides in our tests, it missed measured formation enthalpies by 0.07 eV per atom and volumes by 1% on average. Its competing phases and elements may have used any of our builds. Put on one zero, their energies agreed within 0.13 meV per atom in nine of ten, but about one magnetic run in fifty ended in another state."}, "notes": ["A learned potential took the relaxation's first steps, and DFT finished it. No distortion of lower symmetry was looked for, except any that an order of spins or orbitals brings, so the crystal may be unstable against one.", "The values with spin–orbit coupling rest on a further run, with no atom moved and the spins started along c. All the others leave it out. In our tests on four compounds of Pb, formation energies lay 0.12 eV per atom below measured enthalpies on average without the coupling, and 0.03 below with it.", "The hull is built from a list of measured and predicted phases of these elements, in the same method. Most of those were relaxed by a learned potential and then loosely by DFT, which in a few left the potential's cell as it was.", "In our tests the cohesive energies of 22 transition metals missed by 0.4 eV per atom on average, and a compound carries its elements' errors in proportion.", "Without spin–orbit coupling, which lowers free atoms of Tl, Pb, Bi and Po, the cohesive energy is too high.", "A label such as O1 counts that element's sites, in the structure's order.", "Our list of phases has no other structure of this formula, so none was compared.", "Its gap is called direct or indirect in the zone of the magnetic cell, which is twice as large as the crystal's primitive cell and folds its bands.", "r²SCAN can choose the wrong magnetic order, or give one to a crystal that really has none."], "caution": "Some of these results are doubtful; see the notes after them.", "structure": {"cell": {"a": 5.528, "b": 5.502, "c": 10.871, "beta": 119.91}, "sites": [["Bi", "4e", 0.2894, 0.0419, 0.7886], ["Pd", "2a", 0, 0, 0], ["Au", "2d", 0.5, 0, 0.5], ["O", "4e", 0.0866, 0.1044, 0.1946], ["O", "4e", 0.3273, 0.7065, 0.0924], ["O", "4e", 0.3228, 0.1798, -0.0035]], "relaxed_in": "r²SCAN", "before_relaxation": {"source": "a calculated one from the Alexandria database", "space_group": "P2_1/c", "cell": {"a": 5.502, "b": 5.709, "c": 10.736, "beta": 119.84}, "sites": [["Bi", "4e", 0.2928, 0.0441, 0.7871], ["Pd", "2a", 0, 0, 0], ["Au", "2d", 0.5, 0, 0.5], ["O", "4e", 0.0826, 0.1006, 0.1988], ["O", "4e", 0.304, 0.7171, 0.0905], ["O", "4e", 0.335, 0.1754, 0.0047]]}}, "values": {"formation_energy_eV_per_atom": -0.754, "energy_above_hull_meV_per_atom": 114, "cohesive_energy_eV_per_atom": 3.67, "band_gap_eV": 0.39, "gap_is_direct": false, "least_direct_gap_eV": 0.45, "density_g_per_cm3": 9.47, "volume_Å3_per_atom": 14.33, "magnetic_order": "antiferromagnetic", "kind_of_order_is_decided_in_this_method": true, "net_moment_μB_per_formula_unit": 0.0, "formation_energy_with_spin_orbit_eV_per_atom": -0.674, "band_gap_with_spin_orbit_eV": 0.36, "dimensions_of_bonding": 3, "is_polar": false, "nearest_neighbours_Å": {"Au–O": 2.01, "Pd–O": 2.01, "Bi–O": 2.22}, "neighbours": {"Bi": "6 O at 2.22 to 2.63 Å", "Pd": "6 O (2 at 2.01, 2 at 2.06 and 2 at 2.25 Å) [PdO₆ octahedron, uneven bonds, angles 81 to 99°]", "Au": "4 O (2 at 2.01 and 2 at 2.04 Å) [AuO₄ square, angles 81 to 99°]", "O1": "1 Pd at 2.01 Å and 2 Bi at 2.22 and 2.32 Å", "O2": "1 Au at 2.04 Å, 1 Pd at 2.25 Å and 2 Bi at 2.31 and 2.63 Å", "O3": "1 Au at 2.01 Å, 1 Pd at 2.06 Å and 2 Bi at 2.30 and 2.56 Å"}, "shortest_distances_of_other_pairs_Å": {"Bi–Au": 3.21, "Bi–Pd": 3.4, "Pd–Au": 3.9, "Bi–Bi": 3.96}, "lowest_mixture_of_other_formulas": [{"formula": "BiPdAuO4", "space_group": "C2/c", "share_of_atoms": 0.4, "formation_energy_eV_per_atom": -0.747, "structure_is_from": "our own calculations"}, {"formula": "Bi4Au2O9", "space_group": "Pbca", "share_of_atoms": 0.321, "formation_energy_eV_per_atom": -0.959, "structure_is_from": "the Materials Project"}, {"formula": "Bi3Pd3O11", "space_group": "Pn-3", "share_of_atoms": 0.243, "formation_energy_eV_per_atom": -0.884, "structure_is_by_analogy": true}, {"formula": "Bi2O3", "space_group": "P2_1/c", "share_of_atoms": 0.036, "formation_energy_eV_per_atom": -1.284, "structure_is_from": "the Materials Project"}], "energy_above_that_mixture_meV_per_atom": 114}, "notes_on_the_results": {"notes": ["Through its 6 O, Bi shares edges with 1 Bi, 2 Pd and 1 Au, and corners with 4 Bi (Bi–O–Bi 106 to 122°), 2 Pd and 2 Au. Through its 6 O, Pd shares edges with 4 Bi, and corners with 4 Bi and 4 Au. Through its 4 O, Au shares edges with 2 Bi, and corners with 4 Bi and 4 Pd.", "The formation energy is relative to rhombohedral Bi, fcc Pd (ferromagnetic in r²SCAN, unlike the real metal; the moments lower that metal by about 10 meV per Pd atom), fcc Au and O₂ molecules.", "Spin–orbit coupling changes the gap by at most a third, and on average narrows the direct gaps by under a third of the least one, so the bands are taken not to be inverted by it. Its band edges weren't searched for again with spin–orbit coupling, so its gap with that may be too wide.", "Without a U, the gap in r²SCAN of a compound with moments on an open d shell can be several times too narrow."]}, "run_times": {"relaxation_and_ground_state": ["The learned potential PET-MAD, first guess at the structure, which DFT may not use (20 atoms): 13 s on 4 vCPUs (AMD EPYC).", "r²SCAN single point, 4 runs (20 atoms): from 15 s (64 k-points, light settings) to 26 s (36 k-points, spin-polarised) on 4 vCPUs (AMD EPYC), summing to 86 s.", "r²SCAN single point, 13 runs: from 10 s (20 atoms, 64 k-points, spin-polarised, light settings) to 2.9 min (40 atoms, 189 k-points, spin-polarised) on 16 vCPUs (AMD EPYC), summing to 7.0 min.", "r²SCAN relaxation, 5 runs (spin-polarised): from 43 s (20 atoms, 128 k-points, 7 steps) to 2.3 min (40 atoms, 64 k-points, 11 steps) on 16 vCPUs (AMD EPYC), summing to 5.8 min.", "r²SCAN single point with band energies, 4 runs (40 atoms, spin-polarised): from 32 s (32 k-points, bands at 10 k-points) to 3.8 min (189 k-points, bands at 90 k-points) on 16 vCPUs (AMD EPYC), summing to 9.3 min.", "r²SCAN+SOC single point with band energies (40 atoms, 32 k-points, bands at 10 k-points): 1.7 min on 16 vCPUs (AMD EPYC).", "Together these used 6.4 vCPU-hours."]}}